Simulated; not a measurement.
{"formula": "LaMgGe2", "space_group": "I4_1/amd", "property": "orbital make-up of the electronic states", "method": {"name": "r²SCAN, with Löwdin's projections of the states", "program": "our DFT code", "known_error": "In our tests on 61 crystals, our DFT code and VASP agreed within 0.05 eV on a centre and 1 point on a share nine times in ten, but another choice of orbitals often changes a share by 10 to 60% of itself, and typically moves a centre by 0.1 eV, or by 0.3 for an early metal's d and 0.7 for a metal's p."}, "notes": ["Our DFT code projects the states on free atoms' orbitals, made orthogonal by Löwdin's method, and our own script averages over energy, so counts and shares are approximate.", "A shell's centre is the mean energy of the middle 80% of its filled states, over all its element's atoms, and its marks are the means around their 10% and 90% points. Its count includes its share of the bonds, so a formally empty shell has one too.", "Energies are from the Fermi level, and states are counted down to −12 eV, or −17 for La 5d, Ge 4s and Ge 4p. A shell may have gaps between its marks, so its centre is a mean and needn't be a level. Weight in a distant band can pull a mark far out, and the centre too.", "Densities of states are of both spins, and are converged to about 5%, except beside narrow peaks and in dips. Those at the Fermi level are averaged over about 0.1 eV, so beside a steep edge they take in its tail.", "The rest of the states lies in shells that aren't named, such as most elements' outer s, or in no orbital, as between the atoms. Most metals' empty p shells aren't projected on, so their neighbours' counts and shares take in part of that weight.", "The d shell of La is wide enough to take in part of the neighbours' states, so its weight in the filled states and at the Fermi level can be too high.", "The f shell of La is empty in the free atom, so its count is mixed in from other states, and its weight in the filled states and at the Fermi level depends much on the projection."], "structure": {"origin_choice": 2, "cell": {"a": 4.4, "c": 37.871}, "sites": [["La", "8e", 0, 0.25, 0.2985], ["Mg", "8e", 0, 0.25, 0.1251], ["Ge", "8e", 0, 0.25, 0.7647], ["Ge", "8e", 0, 0.25, 0.829]], "relaxed_in": "r²SCAN", "starting_structure": "a calculated one, made by putting other elements into a structure from the Materials Project or the Crystallography Open Database and relaxing it with the learned potential PET-OMat"}, "values": {"filled_shells": {"La 5d": {"electrons_per_atom": 2.3, "centre_eV": -2.34, "lower_mark_eV": -7.7, "upper_mark_eV": -0.6}, "La 4f": {"electrons_per_atom": 0.2, "centre_eV": -1.54, "lower_mark_eV": -5.2, "upper_mark_eV": -0.2}, "Ge 4s": {"electrons_per_atom": 1.4, "centre_eV": -8.93, "lower_mark_eV": -11.4, "upper_mark_eV": -3.8}, "Ge 4p": {"electrons_per_atom": 3.1, "centre_eV": -3.16, "lower_mark_eV": -7.2, "upper_mark_eV": -1.2}}, "states_at_the_fermi_level_per_eV_per_atom": 0.23, "mean_states_per_eV_per_atom_in_ranges_from_the_fermi_level": {"−1.5 to 0 eV": 0.36, "−0.3 to 0 eV": 0.23, "0 to 0.3 eV": 0.25, "0 to 1.5 eV": 0.51}, "shares_at_the_fermi_level_percent": {"Ge 4p": 37, "La 5d": 35, "La 4f": 10, "Ge 4s": 6, "the rest": 11}, "states_at_the_fermi_level_per_eV_per_atom_of_its_element": {"La 5d": 0.33, "La 4f": 0.096, "Ge 4s": 0.029, "Ge 4p": 0.18}}, "ground_state": {"method": "r²SCAN", "program": "our DFT code", "energy_above_hull_meV_per_atom": 9, "magnetic_order": "none"}, "notes_on_the_results": {"notes": ["Within 1.5 eV of the Fermi level the density of states, per eV and atom and averaged over about 0.1 eV, is highest (1.10) at the upper end of that range. Within 1.5 eV of the Fermi level it is lowest (0.22) at −0.20 eV."]}, "run_times": {"this_property": ["Our DFT code, r²SCAN single point with density of states (16 atoms, 8×8×8 k-mesh, 15×15×15 k-mesh for the density of states): 86 s on 16 vCPUs (AMD EPYC)."]}}